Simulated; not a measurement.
{"formula": "Ti3Ru2Rh", "space_group": "P4/mmm", "property": "optical response and colour of a metal", "method": {"name": "r²SCAN", "program": "dft", "known_error": "In our tests on 21 metals, its reflectance near 633 nm missed the measured one by 4 percentage points in the median, but by 19 to 28 in copper, TiN and AuAl₂, and in an earlier test by 38 in VN."}, "notes": ["The spectrum is that of independent particles, without local fields or spin–orbit coupling. The free electrons' damping isn't calculated, but taken as 0.1 eV. The transitions between bands are smeared by 0.1 eV, and their lifetimes, which would smooth peaks and dips, are left out.", "A reflectance is a flat surface's at normal incidence, and the colour is that of its mirror reflection in daylight. They and ε are means over polarisations. The film is free-standing and has that mean ε, and the sunlight is AM1.5G. The sphere is far smaller than the wavelength, and a value for a range is a mean over photon energy.", "The lowest plasmon is taken as the first energy at which ε₁ rises through zero with an ε₂ under 2, or under 5 if that zero is sharp. The strongest peak of energy loss can lie far higher. Over 8 eV ε₁ often grazes zero, so the plasmon can be many eV wide, and another zero could have counted. Its energy hasn't been tested against measurement."], "structure": {"cell": {"a": 3.082, "c": 9.161}, "sites": [["Ti", "1a", 0, 0, 0], ["Ti", "2g", 0, 0, 0.3304], ["Ru", "2h", 0.5, 0.5, 0.1678], ["Rh", "1d", 0.5, 0.5, 0.5]], "relaxed_in": "r²SCAN", "starting_structure": "a calculated one from the Alexandria database"}, "values": {"unscreened_plasma_energy_of_free_electrons_eV": 4.21, "least_unscreened_plasma_energy_over_polarisations_eV": 3.57, "polarisation_of_plasmon_and_onset": "across c", "lowest_plasmon_eV": 10.83, "interband_onset_eV": null, "reflectance_percent": {"450 nm": 59, "550 nm": 54, "633 nm": 54, "650 nm": 54}, "permittivity_at_633_nm": {"ε1": 15, "ε2": 28}, "interband_ε2": {"0.5 eV": 43, "0.75 eV": 34, "1 eV": 25, "1.25 eV": 22, "1.5 eV": 20, "2 eV": 28, "3 eV": 28, "5 eV": 14}, "colour_CIELAB": {"L*": 79, "a*": 2, "b*": -4, "C*": 4}, "sunlight_absorbed_by_an_opaque_piece_percent": 44, "daylight_through_a_10_nm_film_percent": 15, "width_of_hyperbolic_range_eV": 0.0, "absorption_of_a_small_sphere_in_water_um2_per_um3": {"400 to 700 nm": 7.3, "700 to 1350 nm": 4.4}, "mean_interband_ε2_from_800_to_2500_nm": 28}, "ground_state": {"method": "r²SCAN", "program": "dft", "energy_above_hull_meV_per_atom": 7, "magnetic_order": "none"}, "notes_on_the_results": {"notes": ["The free electrons' plasma energy is 4.21 eV (4.5 across c and 3.6 along c). The plasmon is given for light polarised across c, where the crystal conducts best. That polarisation's ε₁ first rises through zero at 1.00 eV, but with an ε₂ of 26 that is too damped to count as a plasmon. The lowest zero that is sharp, or has little loss, is the plasmon at 10.83 eV.", "Up to 8 eV, the mean ε₂ of the transitions between bands has a local peak of 34 at 2.8 eV. For light polarised across c, the ε₂ of the transitions between bands is already over 1 at 0.3 eV, the lowest energy that is looked at, so no onset is given. A clear window, in which it stays under 1 just above the plasmon, is looked for only where the plasmon lies under 5 eV.", "The absorption of a small sphere of it in water has no strong, clear peak between 0.5 and 5 eV, but rises to 32 μm² per μm³ by 5 eV. The sphere's plasmon needs ε₁ near −3.5 and a small ε₂.", "From 2.94 eV to 3.19 eV, ε₁ is negative for one polarisation and positive for another. But to count as hyperbolic it has to be larger in size than ε₂ in both, and no such range is 0.05 eV wide. Within that stretch it comes nearest at 3.12 eV, where ε is 1.1 + 26i across c and −0.66 + 25i along c."]}, "run_times": {"this_property": ["r²SCAN single point with independent-particle optics (6 atoms, 726 k-points, 363-point k-mesh for the optics, 102 bands, k·p interpolation between the k-points): 62 s on 4 vCPUs (AMD EPYC)."]}}